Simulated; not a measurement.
{"formula": "MnCuAu6", "space_group": "C2/m", "property": "magnetic moments under pressure", "method": {"name": "r²SCAN, from cells of slightly less and more volume with the shape and atoms relaxed, at 0 K", "program": "dft", "known_error": "In our tests of r²SCAN on three strongly magnetic metals, the net moment's fall with pressure was within 12% of the measured one in two of them, but three times too small in YFe₂, and in 29 crystals whose d ln m/d ln V was 1 or more, another meta-GGA found no magnetic order in half, and typically differed by a factor of two in the rest."}, "notes": ["The values leave out spin–orbit coupling.", "The remaining notes are on the crystal's structure and ground state.", "r²SCAN can give a metal moments that are too large, or that the real one lacks, and can choose the wrong order."], "values": {"log_moment_slope_with_log_volume": 0.22, "hydrostatic_bulk_modulus_GPa": 146}, "structure": {"cell": {"a": 9.154, "b": 4.008, "c": 8.041, "beta": 116.17}, "sites": [["Mn", "2a", 0, 0, 0], ["Cu", "2c", 0, 0, 0.5], ["Au", "4i", 0.2492, 0, 0.3761], ["Au", "4i", 0.2511, 0, 0.8739], ["Au", "4i", 0.4994, 0, 0.2544]], "relaxed_in": "r²SCAN", "starting_structure": "a calculated one from the Alexandria database"}, "ground_state": {"method": "r²SCAN", "program": "dft", "energy_above_hull_meV_per_atom": 21, "magnetic_order": "antiferromagnetic"}, "notes_on_the_results": {"notes": ["With 2% less and more volume (steps of 0.02 in ln V), and the shape and atoms relaxed, in the same magnetic order, the pressure changes by +3.09 and −2.76 GPa, which is a bulk modulus of 146 GPa. Each 1% of volume changes a by 0.34%, b by 0.32% and c by 0.36%, and the angles too.", "The integral of the spin density's size, which is 0.61 μB per atom, changes by −0.44% when squeezed and by +0.42% when stretched, so d ln m/d ln V is 0.22."]}, "run_times": {"this_property": ["r²SCAN relaxation in a fixed cell, 9 runs (16 atoms, 400 k-points, spin-polarised): from 30 s (1 step) to 1.7 min (3 steps) on 16 vCPUs, summing to 9.4 min."]}}